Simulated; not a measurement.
{"formula": "Na4SnCl6", "space_group": "Cmcm", "property": "Bader charges", "method": {"name": "r²SCAN, with Bader's analysis of the density", "program": "our DFT code", "known_error": "In our tests on over 100 crystals, our DFT code's and VASP's mean charges of an element differed by 0.01 e in the median, and by about 0.3 e at most, in perchlorates, where our DFT code's match a calculation with all the electrons."}, "notes": ["Sites are numbered by element in the order of the structure's list, and are given only where an element's atoms differ by 0.05 e or more.", "A Bader charge is not an oxidation state: in a salt it's usually smaller, and in an alloy it also counts how the atoms share the space.", "Our own script averages the atoms' charges, and gives any maximum of the density on a bond between two like atoms of a non-metal or metalloid to those atoms.", "The values leave out spin–orbit coupling.", "The remaining notes are on the crystal's structure and ground state.", "The gap of a halide in r²SCAN is typically 25 to 35% too narrow, by our tests.", "With spin–orbit coupling a gap in r²SCAN is usually too narrow, so it needn't be nearer the real one than the gap without."], "values": {"mean_charges_e": {"Na": 0.88, "Sn": 1.37, "Cl": -0.82}, "charges_of_unlike_sites_e": {"Cl1": -0.88, "Cl2": -0.73, "Cl3": -0.87, "Cl4": -0.78}, "mean_basin_volumes_Å3": {"Na": 9.1, "Sn": 22.5, "Cl": 33.3}}, "structure": {"cell": {"a": 3.949, "b": 13.071, "c": 20.038}, "sites": [["Na", "8f", 0, 0.0947, 0.1253], ["Na", "8f", 0, 0.3604, 0.04], ["Sn", "4c", 0, 0.8441, 0.25], ["Cl", "4a", 0, 0, 0], ["Cl", "4c", 0, 0.19, 0.25], ["Cl", "8f", 0, 0.2709, 0.5872], ["Cl", "8f", 0, 0.45, 0.1643]], "relaxed_in": "r²SCAN", "starting_structure": "a calculated one from the Alexandria database"}, "ground_state": {"method": "r²SCAN", "program": "our DFT code", "energy_above_hull_meV_per_atom": 25, "magnetic_order": "none"}, "run_times": {"this_property": ["Our DFT code, r²SCAN single point with Bader charges (22 atoms, 80 k-points): 16 s on 16 vCPUs (Intel Xeon)."]}}